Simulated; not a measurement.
{"formula": "C12H8Cl2N4Ni", "space_group": "P2_1/c", "property": "band gap and magnetic moments under pressure", "method": {"name": "r²SCAN+rVV10, from cells of slightly less and more volume with the shape and atoms relaxed, at 0 K", "program": "dft", "known_error": "In our tests of r²SCAN on nine mostly stiff crystals without moments, the gap's dE/d ln V was on average 1.0 eV from the measured one and its dE/dP 7 meV per GPa, though a soft crystal's error per GPa can be many times that, and those tests say nothing of a magnet's slopes."}, "notes": ["Its molecules, chains or layers are only weakly bound to one another, so the modulus, and any slope per GPa, is rough.", "The remaining notes are on the crystal's structure and ground state.", "Without a U, the gap in r²SCAN+rVV10 of a compound with moments on an open d shell can be several times too narrow.", "r²SCAN+rVV10 can choose the wrong magnetic order, or give one to a crystal that really has none."], "caution": "Some of these results are doubtful; see the notes after them.", "structure": {"cell": {"a": 3.549, "b": 6.923, "c": 25.778, "beta": 90.75}, "sites": [["Ni", "2a", 0, 0, 0], ["C", "4e", -0.0458, 0.1514, 0.5681], ["C", "4e", 0.0024, 0.0349, 0.6112], ["C", "4e", 0.1214, 0.0771, 0.1142], ["C", "4e", 0.1273, 0.119, 0.6575], ["C", "4e", 0.1838, 0.1816, 0.1593], ["C", "4e", 0.2045, -0.002, 0.7011], ["N", "4e", 0.0164, 0.1579, 0.069], ["N", "4e", 0.2734, 0.6083, 0.2344], ["H", "4e", 0.1383, 0.5904, 0.9685], ["H", "4e", -0.053, 0.6182, 0.108], ["H", "4e", 0.1665, 0.5773, 0.6135], ["H", "4e", 0.2777, 0.1114, 0.1946], ["Cl", "4e", 0.4858, 0.2042, 0.9669]], "relaxed_in": "r²SCAN+rVV10", "starting_structure": "a measured one from the Crystallography Open Database"}, "values": {"gap_slope_with_pressure_meV_per_GPa": 49.8, "gap_slope_with_log_volume_eV": -0.53, "least_direct_gap_slope_with_log_volume_eV": -0.64, "log_moment_slope_with_log_volume": 0.03, "hydrostatic_bulk_modulus_GPa": 10.7}, "ground_state": {"method": "r²SCAN+rVV10", "program": "dft", "energy_above_hull_meV_per_atom": 280, "band_gap_eV": 2.04, "magnetic_order": "ferromagnetic", "kind_of_order_is_decided_in_this_method": false}, "notes_on_the_results": {"notes": ["With 2% less and more volume (steps of 0.02 in ln V), and the shape and atoms relaxed, in the same magnetic order, the pressure changes by +0.23 and −0.20 GPa, which is a bulk modulus of 10.7 GPa. Each 1% of volume changes a by 0.18%, b by 0.56% and c by 0.27%, and the angles too.", "The r²SCAN+rVV10 gap changes by +12 meV when squeezed and by −9 meV when stretched, so dE/d ln V is −0.53 eV and dE/dP is 49.8 meV per GPa.", "The least direct gap changes by +14 meV when squeezed and by −12 meV when stretched, so its dE/d ln V is −0.64 eV and its dE/dP is 59.7 meV per GPa.", "The integral of the spin density's size, which is 0.08 μB per atom, changes by −0.06% when squeezed and by +0.06% when stretched, so d ln m/d ln V is 0.03. The net moment doesn't change.", "A slope of under 1 eV in the volume is within the method's error, so even its sign is unsure.", "The remaining notes are on the crystal's structure and ground state.", "Its volume ends 7% smaller than in the measured structure from which it began. The calculation leaves out thermal and zero-point expansion.", "The magnetic order is undecided, since the lowest states are too close to rank with confidence."]}, "run_times": {"this_property": ["r²SCAN+rVV10 relaxation in a fixed cell, 9 runs (54 atoms, 64 k-points, spin-polarised): from 37 s (1 step) to 2.2 min (8 steps) on 16 vCPUs (AMD EPYC), summing to 13 min.", "r²SCAN+rVV10 single point with band energies, 3 runs (54 atoms, 64 k-points, spin-polarised): from 36 s to 41 s (both of those: bands at 25 k-points) on 16 vCPUs (AMD EPYC), summing to 1.9 min.", "Together these used 4.0 vCPU-hours."]}}